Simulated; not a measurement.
{"formula": "K3NdV2O8", "space_group": "P2_1/m", "property": "elastic stiffness", "method": {"name": "r²SCAN, from the stresses under strains of about 1% with the atoms relaxed, at 0 K", "program": "our DFT code", "known_error": "In our tests of r²SCAN on semiconductors and insulators without moments, the bulk modulus was typically 6% from the measured one (167 crystals), and the shear modulus 4%, mostly too high (57)."}, "notes": ["The constants are the independent ones, in Voigt's notation, with x along a and y in the plane of a and b.", "With 4f held in the core, any softening from those electrons' order or their response to a strain is left out. In our tests on 19 such crystals of trivalent lanthanides, eight of them elements, the bulk modulus was typically 4% from the measured one.", "The remaining notes are on the crystal's structure and ground state.", "Nd is calculated as trivalent, with its 4f electrons held in the core, so their moment and levels are left out. Its PAW file is pslibrary's, regenerated with an added f projector that was set by agreement with VASP.", "The gap in r²SCAN is usually too narrow, but the 4f levels that are left out, above all Pr's and Tb's, can really lie inside a wide gap, and make the real one narrower still."], "caution": "The crystal's structure or ground state is in some doubt; see the notes after the results.", "values": {"bulk_modulus_GPa": null, "shear_modulus_GPa": null, "young_modulus_GPa": null, "poisson_ratio": null, "elastically_stable": false, "elastic_constants_GPa": {"C11": 84.4, "C12": 21.9, "C13": 29.4, "C22": 83.6, "C23": 28.0, "C33": 118, "C44": -2.6, "C55": 22.5, "C66": 17.9, "C15": 2.5, "C25": 1.0, "C35": -1.9, "C46": -3.5}, "density_g_per_cm3": 3.69}, "structure": {"cell": {"a": 7.532, "b": 5.927, "c": 9.912, "beta": 90.72}, "sites": [["K", "2e", 0.0052, 0.25, 0.1911], ["K", "2e", 0.3129, 0.25, 0.9198], ["K", "2e", 0.8643, 0.25, 0.5875], ["Nd", "2e", 0.507, 0.25, 0.2921], ["V", "2e", 0.3062, 0.25, 0.5763], ["V", "2e", 0.7416, 0.25, 0.9134], ["O", "2e", 0.2088, 0.25, 0.4196], ["O", "2e", 0.5266, 0.25, 0.5437], ["O", "2e", 0.6726, 0.25, 0.0779], ["O", "2e", 0.9636, 0.25, 0.9073], ["O", "4f", 0.2497, 0.0129, 0.6652], ["O", "4f", 0.3386, 0.5127, 0.1672]], "relaxed_in": "r²SCAN", "starting_structure": "a calculated one from the Materials Project"}, "ground_state": {"method": "r²SCAN", "program": "our DFT code", "energy_above_hull_meV_per_atom": 0, "magnetic_order_without_4f_moments": "none"}, "notes_on_the_results": {"notes": ["The crystal is mechanically unstable, and has no moduli: a strain in the proportions ε₄ = 1, ε₆ = 0.2 lowers its energy.", "The remaining notes are on the crystal's structure and ground state.", "Learned potentials relaxed some other structures of this formula and put them higher, and DFT didn't calculate them, so one may still be lower."]}, "run_times": {"this_property": ["Our DFT code, r²SCAN relaxation in a fixed cell for the elastic constants, 9 runs (28 atoms, 48 k-points): from 18 s (3 steps) to 41 s (6 steps) on 16 vCPUs (AMD EPYC), summing to 4.9 min."]}}